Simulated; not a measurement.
{"formula": "SiC", "space_group": "R3m", "property": "electric field gradients and quadrupole couplings", "method": {"name": "r²SCAN", "program": "dft", "known_error": "In our tests on 74 crystals, 83 quadrupole couplings of various elements lay typically 10% from the measured ones, and within 25% four times in five, though small ones can be far off."}, "notes": ["The gradients are for atoms at rest. Vzz is the tensor's principal value of largest size. A site's number counts its element's sites in the structure's order.", "The remaining notes are on the crystal's structure and ground state.", "The gap in r²SCAN is typically 20 to 30% too narrow, by our tests."], "caution": "The crystal's structure or ground state is in some doubt; see the notes after the results.", "structure": {"cell": {"a": 3.079, "c": 60.41}, "sites": [["Si", "3a", 0, 0, 0], ["Si", "3a", 0, 0, 0.0834], ["Si", "3a", 0, 0, 0.2083], ["Si", "3a", 0, 0, 0.2917], ["Si", "3a", 0, 0, 0.4584], ["Si", "3a", 0, 0, 0.5833], ["Si", "3a", 0, 0, 0.7084], ["Si", "3a", 0, 0, 0.8333], ["C", "3a", 0, 0, 0.0312], ["C", "3a", 0, 0, 0.1146], ["C", "3a", 0, 0, 0.2395], ["C", "3a", 0, 0, 0.3229], ["C", "3a", 0, 0, 0.4896], ["C", "3a", 0, 0, 0.6147], ["C", "3a", 0, 0, 0.7397], ["C", "3a", 0, 0, 0.8646]], "relaxed_in": "r²SCAN", "starting_structure": "a measured one from the Crystallography Open Database"}, "values": {"sites": {"Si1": {"Vzz_1e21_V_per_m2": 0.154, "asymmetry": 0.0}, "Si2": {"Vzz_1e21_V_per_m2": 0.22, "asymmetry": 0.0}, "Si3": {"Vzz_1e21_V_per_m2": 0.157, "asymmetry": 0.0}, "Si4": {"Vzz_1e21_V_per_m2": 0.23, "asymmetry": 0.0}, "Si5": {"Vzz_1e21_V_per_m2": 0.113, "asymmetry": 0.0}, "Si6": {"Vzz_1e21_V_per_m2": -0.098, "asymmetry": 0.0}, "Si7": {"Vzz_1e21_V_per_m2": -0.101, "asymmetry": 0.0}, "Si8": {"Vzz_1e21_V_per_m2": 0.119, "asymmetry": 0.0}, "C1": {"Vzz_1e21_V_per_m2": 0.044, "asymmetry": 0.0, "Vzz_axis": "along c (towards a neighbouring Si)"}, "C2": {"Vzz_1e21_V_per_m2": 0.009, "asymmetry": 0.0, "Vzz_axis": "along c (towards a neighbouring Si)"}, "C3": {"Vzz_1e21_V_per_m2": 0.039, "asymmetry": 0.0, "Vzz_axis": "along c (towards a neighbouring Si)"}, "C4": {"Vzz_1e21_V_per_m2": 0.016, "asymmetry": 0.0, "Vzz_axis": "along c (towards a neighbouring Si)"}, "C5": {"Vzz_1e21_V_per_m2": 0.0}, "C6": {"Vzz_1e21_V_per_m2": 0.2, "asymmetry": 0.0, "Vzz_axis": "along c (towards a neighbouring Si)"}, "C7": {"Vzz_1e21_V_per_m2": 0.2, "asymmetry": 0.0, "Vzz_axis": "along c (towards a neighbouring Si)"}, "C8": {"Vzz_1e21_V_per_m2": 0.005, "asymmetry": 0.0, "Vzz_axis": "along c (towards a neighbouring Si)"}}}, "ground_state": {"method": "r²SCAN", "program": "dft", "energy_above_hull_meV_per_atom": 0, "magnetic_order": "none"}, "notes_on_the_results": {"notes": ["By Löwdin's projections, C1's p orbital along the axis of Vzz holds 1.28 electrons, and the two across it 1.28 each on average; C6's p orbital along the axis of Vzz holds 1.27 electrons, and the two across it 1.29 each on average; C7's p orbital along the axis of Vzz holds 1.27 electrons, and the two across it 1.29 each on average. These counts move charge from anions to cations, so they compare only between sites with like neighbours, and to about 0.03 electron. In our tests an imbalance of under 0.2 electron followed the gradient poorly.", "At C5, Vzz is under 0.005 in size, and is counted as zero.", "The remaining notes are on the crystal's structure and ground state.", "One structure of this formula that might lie lower, SiC (a second form in space group R3m, with 98 atoms in its primitive cell), went uncalculated, so the energy above the hull may be too low."]}, "run_times": {"this_property": ["r²SCAN single point with electric field gradients (16 atoms, 289 k-points): 13 s on 4 vCPUs (AMD EPYC).", "r²SCAN single point (16 atoms, 289 k-points): 19 s on 4 vCPUs (AMD EPYC).", "Together these used 2.1 vCPU-minutes."]}}